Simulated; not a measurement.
{"formula": "Cu2CdGeTe4", "space_group": "I-42m", "property": "electronic permittivity and Born charges", "method": {"name": "HSE06 perturbation theory, with the ions held, on the structure from r²SCAN+rVV10", "program": "dft", "known_error": "In our tests of HSE06 on 19 crystals without moments, the electronic permittivity was typically 2% from the measured one, and at worst 35% too low."}, "notes": ["The structure's stability wasn't tested in HSE06.", "The remaining notes are on the crystal's structure and ground state.", "r²SCAN+rVV10 puts Cu's and Ag's filled d levels too high, so such a compound's gap is typically 0.6 to 1.1 eV too narrow, and can close.", "With spin–orbit coupling a gap in r²SCAN+rVV10 is usually too narrow, so it needn't be nearer the real one than the gap without."], "caution": "Some of these results are doubtful; see the notes after them.", "structure": {"cell": {"a": 6.151, "c": 11.918}, "sites": [["Cu", "4d", 0, 0.5, 0.25], ["Cd", "2a", 0, 0, 0], ["Ge", "2b", 0, 0, 0.5], ["Te", "8i", 0.2359, 0.2359, 0.3622]], "relaxed_in": "r²SCAN+rVV10", "starting_structure": "a calculated one from the Materials Project"}, "values": {"electronic_permittivity": null, "refractive_index": null, "principal_refractive_indices": null, "birefringence": null, "reflectance_below_the_gap": null, "electronic_polarisability_Å3_per_formula_unit": null, "electronic_permittivity_tensor": null, "born_charges_e": null}, "ground_state": {"method": "r²SCAN+rVV10", "program": "dft", "energy_above_hull_meV_per_atom": 13, "magnetic_order": "none"}, "notes_on_the_results": {"notes": ["The numbers that follow are only as calculated, and are too unsure to count as results. The response to a field didn't converge with the k-points of our usual mesh, and no finer one was run.", "Electronic permittivity ε∞, with the ions held: 9.24 in the plane of a and b and 10.06 along c, with a mean of 9.51. Well below the gap and above the vibrations, the mean gives a refractive index of 3.084, and the birefringence is 0.132, with the higher index for a field along c.", "Born charges in e, as means over directions: Cu +0.81, Cd +2.40 (principal values +2.07, +2.56 and +2.56), Ge +2.20 (principal values +2.07, +2.07 and +2.46), Te −1.55 (principal values −2.32, −1.26 and −1.08).", "Where the gap without exact exchange is narrow or closed, as it is here, HSE06's electronic permittivity can be far off.", "Spin–orbit coupling closes the gap in r²SCAN+rVV10, so these values, which leave it out, may be far off."]}, "run_times": {"this_property": ["HSE06 single point (8 atoms, 32 k-points): 50 s on 16 vCPUs (AMD EPYC).", "HSE06 DFPT permittivity and Born charges with their ground state (8 atoms, 32 k-points): 11 min on 16 vCPUs (Intel Xeon).", "Together these used 3.1 vCPU-hours."]}}